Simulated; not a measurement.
{"formula": "BiCuO2", "space_group": "P2_1/m", "property": "point defect", "of": {"defect": "Bi vacancy"}, "method": {"name": "r²SCAN+rVV10 supercell at one k-point, searched from several starting structures in PBEsol, corrected for its size, and set against HSE06's band edges", "program": "VASP 6.6.1, with our DFT code for the band edges and the permittivity, and pydefect 0.10.1 for the correction", "known_error": "This sort of defect wasn't checked systematically, but donors' levels deeper than 0.1 eV were 0.4 eV from measured ones on average, and anion vacancies' 0.6 eV, and localised holes were up to 0.8 eV too deep; formation energies were 0.5 eV off for Schottky and Frenkel pairs, nearly all in halides, and a like calculation of neutral oxygen vacancies was 0.8 eV off."}, "notes": ["Charges from +1 to −3 were calculated, in a supercell of 64 atoms whose images lie 9.7 Å apart. There, at one mean-value k-point, away from Γ, VASP relaxed 30 defect structures with PBEsol, and then, with r²SCAN+rVV10, the best at each charge that the defect held. A relaxation stops, often at its first step in the second functional, once it is predicted to gain under 4 meV more in the first or 8 meV in the second, and that gain is counted. One that runs out of steps may have up to 50 meV left. The size correction (after Kumagai and Oba) uses a static permittivity of 7 to 37 by axis.", "At a charge of −1 or above, the vacancy's holes can bond the anions around it in many ways. So further starting structures brought those anions together, or moved one towards the empty site. The most promising new structures, if any, were also relaxed in r²SCAN+rVV10, and count where it finds them clearly lower. A still lower one isn't ruled out.", "The remaining notes are on the crystal's structure and ground state.", "r²SCAN binds monovalent Cu in oxides too weakly against divalent Cu and the metal, by about 0.1 eV for each Cu atom in our test against measurement. So it makes Cu₂O unstable against CuO and Cu, though the real one is stable.", "r²SCAN+rVV10 puts Cu's and Ag's filled d levels too high, so such a compound's gap is typically 0.8 to 1.5 eV too narrow, and can close."], "caution": "Some of these results are doubtful; see the notes after them.", "structure": {"cell": {"a": 6.019, "b": 3.559, "c": 6.624, "beta": 117.71}, "sites": [["Bi", "2e", 0.0864, 0.25, 0.2723], ["Cu", "2e", 0.4667, 0.25, 0.8393], ["O", "2e", 0.1248, 0.25, 0.6964], ["O", "2e", 0.7994, 0.25, 0.9205]], "relaxed_in": "r²SCAN+rVV10", "starting_structure": "a calculated one from the Materials Project"}, "values": {"host_band_gap_eV": 1.83, "stable_charges": [0, -1, -2, -3], "further_charges_may_be_stable": true, "transition_levels": [{"charges": "0/-1", "above_valence_band_eV": null, "below_conduction_band_eV": null}, {"charges": "-1/-2", "above_valence_band_eV": null, "below_conduction_band_eV": null}, {"charges": "-2/-3", "above_valence_band_eV": 0.54, "below_conduction_band_eV": 1.29, "kind": "hole localised at the defect"}], "formation_energy_with_fermi_level_at_valence_band_top_eV": {"+1": 5.95, "0": null, "-1": 5.45, "-2": 5.56, "-3": 6.11}, "formation_energy_with_fermi_level_in_mid_gap_eV": 3.36, "growth_for_these_energies": {"favours_the_defect": "most", "chemical_potentials_from_elements_at_0_K_eV": {"Bi": -1.04}, "in_equilibrium_with": ["the phases into which the crystal would decompose, in its place", "elemental Cu", "solid Bi₂CuO₄ from the Materials Project", "solid CuO from the Materials Project"]}, "opposite_growth": {"chemical_potentials_from_elements_at_0_K_eV": {"Bi": -0.7}, "in_equilibrium_with": ["the phases into which the crystal would decompose, in its place", "elemental Cu", "solid Bi₂CuO₄ from the Materials Project", "solid Bi₂O₃ from the Materials Project"], "adds_to_formation_energy_eV": 0.35}, "unpaired_electrons": {"-1": 0, "-2": 1, "-3": 0}}, "ground_state": {"method": "r²SCAN+rVV10", "program": "our DFT code", "energy_above_hull_meV_per_atom": 63, "magnetic_order": "none"}, "notes_on_the_results": {"notes": ["Aligned by the mean electrostatic potential, HSE06's valence-band top lies 0.66 eV below r²SCAN+rVV10's, and its conduction-band bottom 0.21 eV above r²SCAN+rVV10's, whose gap is 0.96 eV with the supercell's settings. These values leave out spin–orbit coupling, which narrows the ground state's gap by 0.07 eV. Unless it is said below, a deep level stays put while those edges move, so its depth changes by that edge's shift.", "The level (0/−1) isn't settled: at a charge of 0, its hole might trap itself in so polar a crystal, and no distortion that would trap it was calculated. The level (−1/−2) isn't settled, since if the localised hole comes out too deep, it comes out too near the valence band. The crossing (−1/−3) doesn't depend on that, and lies 0.33 eV above the valence-band top. At the level (−2/−3) the hole is localised on a pair of Cu that were 2.77 Å apart. Its energy is taken from the orbital that it empties, in the distorted cell with that orbital filled, since r²SCAN would spread it out, and moves with the valence-band top from r²SCAN to HSE06. In our tests holes that spread this far over their neighbours came out 0.2 to 0.3 eV too deep in a cell of the usual size. It isn't known whether the defect can turn positive.", "At a charge of −3, its 5 nearest O (at first 2.16 to 2.47 Å away) move by 0.1 to 0.4 Å outwards. At a charge of −1, its 5 nearest O (at first 2.16 to 2.47 Å away) move by up to 0.3 Å outwards and 0.3 Å inwards, and two O have formed a bond of 1.53 Å. At a charge of −2 the defect has the localised hole. It is shared by two Cu, which close from 2.77 to 2.48 Å and hold 30% and 25% of its orbital.", "At a charge of +1 it or the atoms near it can rearrange, but the best such structure that was found misses being stable by 0.55 eV where it comes nearest: one O atom nearby moves 2.1 Å, into the empty site, and then has 2 O at 1.46 to 1.55 Å.", "These energies put the crystal 63 meV per atom above its competing phases of other formulas, so it is taken as level with them, which narrows the chemical potentials' range or fixes them.", "The following capture's numbers are only for information, and aren't settled, since the carrier is loosely trapped, and in GaN such a one's emission came out 0.8 eV too low. At a charge of −2 the defect can capture an electron from the conduction-band bottom, which frees 1.29 eV. The atoms then move, by 2.6 amu^½ Å in mass-weighted distance, and give 0.43 eV to phonons, so the emission peaks at 0.85 eV. Of that relaxation, 0.25 eV is the correction for the cell's size, mostly for the ions' polarisation beyond it. The motion and its forces are only those within the cell. By the forces that set off that motion, the phonons' mean energy is 41 meV, and so the Huang–Rhys factor is 11. That makes the band 0.31 eV wide at half its height in the cold, and 0.39 eV at 300 K. The two states' parabolas cross 0.42 eV up, which is the classical barrier to capture without light. Any error in HSE06's gap passes into these energies.", "These further numbers aren't settled. A state at a charge of 0 isn't counted, since this method can't put a further, loosely held hole on the same footing as the trapped first one. If it is counted, then by r²SCAN+rVV10's own states, at +1, 0, −1, −2 and −3, without the trapped one, (0/−1) lies 0.00 eV inside the valence band. A carrier in a wide orbital is counted from its band edge there, and moves with it from r²SCAN to HSE06. The energy of so spread a hole depends on the cell. At its one k-point, the perfect crystal's highest filled level lies 0.08 eV below the valence-band top.", "With the Fermi level at the valence-band top, Cu on Bi's site and a distant vacancy of Cu together cost 2.2 eV less, so there this vacancy may turn into such a pair.", "These numbers aren't settled, and are only for information. With the Fermi level at the valence-band top, the formation energy came out at 5.41 eV or less at a charge of 0. A bound isn't a run's energy, but that of the next charge with a weakly bound carrier added. Counted from the valence-band top, the runs put the level (−1/−2) at 0.11 eV.", "O₂ is taken as no richer than at 1000 K and 1 bar, and all else is at 0 K. No growth is in equilibrium with so unstable a crystal. Its own atoms' chemical potentials are on average 0.06 eV higher than those that are used, and one element's may be many times that, which would shift the formation energies, but not the levels.", "The size correction reaches 1.6 eV, so the energy at a charge of −3 is less sure. The charge −2 is stable by only 0.22 eV, which is within this method's error, so it may not be stable at all. Only the nearest neighbours are listed, so longer bonds may be left out.", "The remaining notes are on the crystal's structure and ground state.", "Learned potentials relaxed some other structures of this formula and put them higher, and DFT didn't calculate them, so one may still be lower."]}, "run_times": {"this_property": ["Our DFT code, r²SCAN single point, 2 runs (8 atoms): 7 s (80 k-points) and 12 s (288 k-points) on 4 vCPUs (AMD EPYC).", "Our DFT code, r²SCAN single point with band energies, 3 runs (8 atoms, 80 k-points): from 9 s (bands at 42 k-points) to 17 s (bands at 153 k-points) on 4 vCPUs (AMD EPYC), summing to 35 s.", "Our DFT code, HSE06 single point with band energies (8 atoms, 128 k-points, bands at 2 k-points): 60 s on 16 vCPUs (AMD EPYC).", "Our DFT code, r²SCAN single point with band energies (8 atoms, 150 k-points, bands at 4 k-points): 9 s on 4 vCPUs (AMD EPYC).", "Our DFT code, r²SCAN DFPT Γ-point phonons, permittivity and Born charges with their ground state (8 atoms, 180 k-points, further k-points of its own for the field's response): 44 s on 16 vCPUs (AMD EPYC).", "pydefect, finite-size charge corrections, 41 runs: 2 to 6 s each on 4 vCPUs, summing to 1.8 min.", "Its runs, timed or not, include those on the perfect crystal, and any on an element, but not those behind its hull of competing phases."]}}